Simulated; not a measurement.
{"formula": "Rb4Ca3Cl10", "space_group": "I4/mmm", "property": "band gap", "method": {"name": "HSE06, without phonons or spin–orbit coupling, but for the values that name the coupling", "program": "dft"}, "notes": ["Coordinates of k are in the reciprocal axes of the conventional cell."], "values": {"band_gap_eV": 6.34, "gap_type": "indirect", "valence_top_at": "zone-boundary point k = (0.5, 0.5, 0)", "conduction_bottom_at": "Γ", "least_direct_gap_eV": 6.53, "least_direct_gap_at": "Γ", "band_gap_with_spin_orbit_eV": 6.34}, "structure": {"cell": {"a": 5.316, "c": 37.478}, "sites": [["Rb", "4e", 0, 0, 0.2992], ["Rb", "4e", 0, 0, 0.4307], ["Ca", "2a", 0, 0, 0], ["Ca", "4e", 0, 0, 0.1432], ["Cl", "4c", 0, 0.5, 0], ["Cl", "4e", 0, 0, 0.0712], ["Cl", "4e", 0, 0, 0.2142], ["Cl", "8g", 0, 0.5, 0.1398]], "relaxed_in": "r²SCAN+rVV10", "starting_structure": "a calculated one from the Alexandria database"}, "ground_state": {"method": "r²SCAN+rVV10", "program": "dft", "energy_above_hull_meV_per_atom": 21, "band_gap_eV": 5.62, "magnetic_order": "none"}, "notes_on_the_results": {"notes": ["Spin–orbit coupling doesn't change the gap in r²SCAN on this structure, and so is taken not to change HSE06's."], "on_the_method": {"known_error": "In our tests on 19 halides to which it gave over 6 eV, HSE06 was 2 eV narrower than the measured gap on average."}}, "run_times": {"this_property": ["HSE06 single point with band energies (17 atoms, 25 k-points, bands at 4 k-points): 21 s on 16 vCPUs (AMD EPYC).", "r²SCAN single point, 2 runs (17 atoms): 12 s (25 k-points) and 16 s (81 k-points) on 4 vCPUs (AMD EPYC).", "r²SCAN single point with band energies (17 atoms, 25 k-points, bands at 30 k-points): 9 s on 16 vCPUs (AMD EPYC).", "r²SCAN single point with band energies (17 atoms, 25 k-points, bands at 12 k-points): 10 s on 4 vCPUs (AMD EPYC).", "r²SCAN+SOC single point with band energies (17 atoms, 25 k-points, with a search for the band edges over many further k-points): 19 s on 16 vCPUs (AMD EPYC).", "Together these used 16 vCPU-minutes.", "Of these, the runs added for a study of the band edges with spin–orbit coupling (methods run: r²SCAN, r²SCAN+SOC) used 10 vCPU-minutes.", "A calculation may also rest on runs that weren't added for it."]}}